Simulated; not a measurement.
{"formula": "Y2MnNi3Ge4", "space_group": "P-4m2", "property": "relaxed structure and formation energy", "method": {"name": "r²SCAN", "program": "dft", "known_error": "On magnetic metals in our tests, it missed measured formation enthalpies by 0.08 eV per atom and volumes by 2% on average. Its competing phases and elements may have used any of our builds. Put on one zero, their energies agreed within 0.13 meV per atom in nine of ten, but about one magnetic run in fifty ended in another state."}, "notes": ["A learned potential took the relaxation's first steps, and DFT finished it. No distortion of lower symmetry was looked for, except any that an order of spins or orbitals brings, so the crystal may be unstable against one.", "The hull is built from a list of measured and predicted phases of these elements, in the same method. Most of those were relaxed by a learned potential and then loosely by DFT, which in a few left the potential's cell as it was.", "In our tests the cohesive energies of 22 transition metals missed by 0.4 eV per atom on average, and a compound carries its elements' errors in proportion.", "The states at the Fermi level are averaged over about 0.1 eV.", "A label such as Ni1 counts that element's sites, in the structure's order.", "Our list of phases has no other structure of this formula, so none was compared.", "r²SCAN can give a metal moments that are too large, or that the real one lacks, and can choose the wrong order."], "caution": "Some of these results are doubtful; see the notes after them.", "values": {"formation_energy_eV_per_atom": -0.684, "energy_above_hull_meV_per_atom": 1, "cohesive_energy_eV_per_atom": 4.78, "band_gap_eV": 0.0, "states_at_fermi_level_per_eV_per_atom": 0.36, "unenhanced_sommerfeld_coefficient_mJ_per_K2_per_mol_of_atoms": 0.85, "density_g_per_cm3": 7.14, "volume_Å3_per_atom": 16.26, "magnetic_order": "antiferromagnetic", "kind_of_order_is_decided_in_this_method": true, "net_moment_μB_per_formula_unit": 0.0, "dimensions_of_bonding": 3, "is_polar": false, "nearest_neighbours_Å": {"Ni–Ge": 2.34, "Mn–Ge": 2.48, "Y–Ge": 3.06}, "neighbours": {"Y": "8 Ge (4 at 3.06 and 4 at 3.16 Å), 6 Ni (4 at 3.07 and 2 at 3.30 Å) and 2 Mn at 3.30 Å", "Mn": "4 Ge at 2.48 Å, 4 Ni at 2.83 Å and 4 Y at 3.30 Å", "Ni1": "4 Ge at 2.48 Å, 4 Mn at 2.83 Å and 4 Y at 3.30 Å", "Ni2": "5 Ge (1 at 2.34 and 4 at 2.36 Å) and 4 Y at 3.07 Å", "Ge1 and Ge2": "4 Ni at 2.36 Å, 4 Ge at 2.83 Å and 4 Y at 3.16 Å [distorted cuboctahedron]", "Ge3": "3 Ni (1 at 2.34 and 2 at 2.48 Å), 2 Mn at 2.48 Å and 4 Y at 3.06 Å"}, "shortest_distances_of_other_pairs_Å": {"Ni–Ni": 3.78}, "lowest_mixture_of_other_formulas": [{"formula": "YNi2Ge2", "space_group": "I4/mmm", "share_of_atoms": 0.75, "formation_energy_eV_per_atom": -0.717, "structure_is_from": "the Materials Project"}, {"formula": "YMn2Ge2", "space_group": "I4/mmm", "share_of_atoms": 0.25, "formation_energy_eV_per_atom": -0.588, "structure_is_from": "the Materials Project"}], "energy_above_that_mixture_meV_per_atom": 1}, "structure": {"cell": {"a": 4.008, "c": 10.12}, "sites": [["Y", "2g", 0, 0.5, 0.2589], ["Mn", "1a", 0, 0, 0], ["Ni", "1b", 0.5, 0.5, 0], ["Ni", "2g", 0, 0.5, 0.6235], ["Ge", "1c", 0.5, 0.5, 0.5], ["Ge", "1d", 0, 0, 0.5], ["Ge", "2g", 0, 0.5, 0.8548]], "relaxed_in": "r²SCAN", "before_relaxation": {"source": "a calculated one from the Alexandria database", "space_group": "P-4m2", "cell": {"a": 4.054, "c": 10.031}, "sites": [["Y", "2g", 0, 0.5, 0.2551], ["Mn", "1a", 0, 0, 0], ["Ni", "1b", 0.5, 0.5, 0], ["Ni", "2g", 0, 0.5, 0.6256], ["Ge", "1c", 0.5, 0.5, 0.5], ["Ge", "1d", 0, 0, 0.5], ["Ge", "2g", 0, 0.5, 0.861]]}}, "notes_on_the_results": {"notes": ["The formation energy is relative to hcp Y (ferromagnetic in r²SCAN, unlike the real metal; the moments lower that metal by about 40 meV per Y atom), antiferromagnetic δ-Mn (lower in r²SCAN than its usual form), ferromagnetic fcc Ni and diamond Ge.", "In its magnetic order, a distortion shifts atoms by up to 0.01 Å, which is averaged out in the structure that is given."]}, "run_times": {"relaxation_and_ground_state": ["The learned potential PET-OMat, first guess at the structure, which DFT may not use (10 atoms): 18 s on 4 vCPUs (AMD EPYC).", "r²SCAN single point, 7 runs (spin-polarised): from 15 s (10 atoms, 64 k-points) to 45 s (20 atoms, 98 k-points, light settings) on 4 vCPUs (Intel Xeon), summing to 3.0 min.", "r²SCAN single point, 7 runs (spin-polarised): from 14 s (20 atoms, 108 k-points, light settings) to 2.0 min (20 atoms, 280 k-points) on 16 vCPUs, summing to 5.1 min.", "r²SCAN relaxation, 2 runs (spin-polarised, 5 steps): 16 s (10 atoms, 256 k-points) and 58 s (20 atoms, 135 k-points) on 16 vCPUs.", "r²SCAN single point with band energies (20 atoms, 280 k-points, bands at 138 k-points, spin-polarised): 95 s on 16 vCPUs (Intel Xeon).", "Together these used 2.3 vCPU-hours."]}}